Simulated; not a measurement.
{"formula": "Ca3YRh8", "space_group": "R3m", "property": "optical response and colour of a metal", "method": {"name": "r²SCAN", "program": "dft", "known_error": "In our tests on 21 metals, its reflectance near 633 nm missed the measured one by 4 percentage points in the median, but by 19 to 28 in copper, TiN and AuAl₂, and in an earlier test by 38 in VN."}, "notes": ["The spectrum is that of independent particles, without local fields or spin–orbit coupling. The free electrons' damping isn't calculated, but taken as 0.1 eV. The transitions between bands are smeared by 0.1 eV, and their lifetimes, which would smooth peaks and dips, are left out.", "A reflectance is a flat surface's at normal incidence, and the colour is that of its mirror reflection in daylight. They and ε are means over polarisations. The film is free-standing and has that mean ε, and the sunlight is AM1.5G. The sphere is far smaller than the wavelength, and a value for a range is a mean over photon energy. The dip is the lowest clear local minimum from 390 to 750 nm, and its place is only rough.", "The lowest plasmon is taken as the first energy at which ε₁ rises through zero with an ε₂ under 2, or under 5 if that zero is sharp. The strongest peak of energy loss can lie far higher. Over 8 eV ε₁ often grazes zero, so the plasmon can be many eV wide, and another zero could have counted. Its energy hasn't been tested against measurement."], "structure": {"cell": {"a": 5.306, "c": 25.948}, "sites": [["Ca", "3a", 0, 0, 0], ["Ca", "3a", 0, 0, 0.1237], ["Ca", "3a", 0, 0, 0.4966], ["Y", "3a", 0, 0, 0.6231], ["Rh", "3a", 0, 0, 0.3109], ["Rh", "3a", 0, 0, 0.8108], ["Rh", "9b", 0.1662, 0.8338, 0.8948], ["Rh", "9b", 0.1672, 0.8328, 0.3934]], "relaxed_in": "r²SCAN", "starting_structure": "a calculated one from the Alexandria database"}, "values": {"unscreened_plasma_energy_of_free_electrons_eV": 4.58, "least_unscreened_plasma_energy_over_polarisations_eV": 4.5, "polarisation_of_plasmon_and_onset": "none, as they are those of the mean ε", "lowest_plasmon_eV": 9.89, "interband_onset_eV": null, "reflectance_percent": {"450 nm": 57, "550 nm": 67, "633 nm": 74, "650 nm": 74}, "permittivity_at_633_nm": {"ε1": -19, "ε2": 21}, "dip_in_reflectance": {"wavelength_nm": 420, "reflectance_percent": 54}, "interband_ε2": {"0.5 eV": 54, "0.75 eV": 45, "1 eV": 49, "1.25 eV": 60, "1.5 eV": 52, "2 eV": 19, "3 eV": 13, "5 eV": 5.7}, "plasmonic_quality_−ε1/ε2_at_633_nm": 0.9, "colour_CIELAB": {"L*": 86, "a*": 1, "b*": 9, "C*": 9}, "sunlight_absorbed_by_an_opaque_piece_percent": 31, "daylight_through_a_10_nm_film_percent": 24, "width_of_hyperbolic_range_eV": 0.0, "absorption_of_a_small_sphere_in_water_um2_per_um3": {"400 to 700 nm": 17, "700 to 1350 nm": 2.6}, "mean_interband_ε2_from_800_to_2500_nm": 51}, "ground_state": {"method": "r²SCAN", "program": "dft", "energy_above_hull_meV_per_atom": 0, "magnetic_order": "none"}, "notes_on_the_results": {"notes": ["The free electrons' plasma energy is 4.58 eV (4.6 across c and 4.5 along c). The mean ε₁ first rises through zero at 0.87 eV, but with an ε₂ of 45 that is too damped to count as a plasmon. The lowest zero that is sharp, or has little loss, is the plasmon at 9.89 eV.", "Up to 8 eV, the mean ε₂ of the transitions between bands has a local peak of 63 at 1.3 eV. It is already over 1 at 0.3 eV, the lowest energy that is looked at, so no onset is given. A clear window, in which it stays under 1 just above the plasmon, is looked for only where the plasmon lies under 5 eV.", "The absorption of a small sphere of it in water has no strong, clear peak between 0.5 and 5 eV, but rises to 92 μm² per μm³ by 5 eV. The sphere's plasmon needs ε₁ near −3.5 and a small ε₂."]}, "run_times": {"this_property": ["r²SCAN single point with independent-particle optics (12 atoms, 256 k-points, 214 bands, k·p interpolation between the k-points): 3.2 min on 4 vCPUs (AMD EPYC)."]}}